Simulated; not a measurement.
{"formula": "BaCaSi", "space_group": "Pnma", "property": "lattice thermal conductivity", "of": {"temperature_K": 300}, "method": {"name": "the phonons' Boltzmann equation with three-phonon, four-phonon and isotope scattering, and wave-like tunnelling between branches, on forces from r²SCAN", "program": "The DFT code, phono3py 4.13 and FourPhonon 1.3, with our own scripts for the force constants", "known_error": "In our test of r²SCAN near 300 K on 44 crystals that are bonded in three dimensions, it lay typically 13% above single crystals' measured values and 50% above polycrystals', and one in ten was off by a factor of 2."}, "notes": ["The crystal is taken as perfectly ordered, and any mixing of its elements on one kind of site, as in a solid solution, would usually lower the conductivity, and greatly if their masses differ widely.", "The conductivity is a mean over directions, for the perfect lattice as it is at 0 K, whether or not that survives to this temperature.", "The force constants were fitted to the forces in 118 randomly displaced supercells, with Born charges found by perturbation theory with r²SCAN.", "The strongest bonds set the cubic forces' share, which says little of a loosely held atom.", "The carriers' medians are weighted by the heat that each mode carries, and that of the free path needn't be the product of the other two. These medians follow whichever modes still carry the heat, so more scattering can raise them.", "Branches are counted from the lowest at each wavevector.", "The phonons' mesh has 637 wavevectors, and a listed mode's share of the heat is that of all its equivalent wavevectors together. The modes nearest Γ also stand for the longer waves that the mesh misses, so their shares, and those of the lowest frequencies, depend on the mesh.", "Tunnelling between branches is in the conductivity, and is left out of the shares of the heat and of the medians.", "The grains' walls are taken to scatter every phonon. The values by axis within one grain have the bulk crystal's tunnelling.", "Wavevectors q are in the reciprocal axes of the conventional cell."], "caution": "The crystal's structure or ground state is in some doubt; see the notes after the results.", "structure": {"cell": {"a": 8.571, "b": 5.077, "c": 9.121}, "sites": [["Ba", "4c", 0.0272, 0.25, 0.1768], ["Ca", "4c", 0.1418, 0.25, 0.5755], ["Si", "4c", 0.2825, 0.25, 0.893]], "relaxed_in": "r²SCAN", "starting_structure": "a calculated one from the Materials Project"}, "values": {"conductivity_W_per_m_K": 2.0, "conductivity_by_axis_W_per_m_K": {"a": 1.8, "b": 2.3, "c": 1.9}, "isotopically_pure_conductivity_W_per_m_K": 2.0, "conductivity_in_100_nm_grains_W_per_m_K": 1.3, "conductivity_by_axis_within_one_100_nm_grain_W_per_m_K": {"a": 1.1, "b": 1.6, "c": 1.4}, "frequency_below_which_heat_is_carried_in_100_nm_grains_cm-1": {"50%": 42, "90%": 159}, "percent_of_heat_by_the_lowest_three_branches_in_100_nm_grains": 63, "lattice_thermal_diffusivity_mm2_per_s": 1.7, "isochoric_heat_capacity_MJ_per_m3_K": 1.2, "heat_carriers": {"median_free_path_nm": 44, "median_speed_km_per_s": 1.9, "median_lifetime_ps": 21, "percent_of_heat_capacity_that_carries_half_the_heat": 0.84}, "frequency_below_which_heat_is_carried_cm-1": {"50%": 35, "90%": 141}, "percent_of_heat_by_frequency_cm-1": {"0 to 20": 18, "20 to 40": 44, "40 to 60": 17, "60 to 80": 6, "80 to 100": 0, "100 to 120": 1, "120 to 140": 3, "140 to 160": 4, "160 to 180": 3, "over 180": 4}, "percent_of_heat_by_branch": {"1": 25, "2": 21, "3": 28, "4": 2, "5": 1, "6": 1, "7 to 36": 21}, "modes_that_carry_the_most_heat": [{"branch": 3, "at": "q = (1/7, 1/13, 0)", "equivalent_wavevectors": 4, "frequency_cm-1": 31, "speed_km_per_s": 3.9, "lifetime_ps": 41, "percent_of_heat": 3.5}, {"branch": 3, "at": "q = (1/7, 0, 0)", "equivalent_wavevectors": 2, "frequency_cm-1": 23, "speed_km_per_s": 4.0, "lifetime_ps": 63, "percent_of_heat": 3.4}, {"branch": 3, "at": "q = (1/7, 1/13, 1/7)", "equivalent_wavevectors": 8, "frequency_cm-1": 38, "speed_km_per_s": 3.7, "lifetime_ps": 26, "percent_of_heat": 3.4}, {"branch": 3, "at": "q = (0, 1/13, 0)", "equivalent_wavevectors": 2, "frequency_cm-1": 21, "speed_km_per_s": 4.0, "lifetime_ps": 58, "percent_of_heat": 2.8}, {"branch": 3, "at": "q = (0, 0, 1/7)", "equivalent_wavevectors": 2, "frequency_cm-1": 19, "speed_km_per_s": 3.6, "lifetime_ps": 66, "percent_of_heat": 2.7}, {"branch": 3, "at": "q = (1/7, 0, 1/7)", "equivalent_wavevectors": 4, "frequency_cm-1": 30, "speed_km_per_s": 3.7, "lifetime_ps": 29, "percent_of_heat": 2.3}, {"branch": 3, "at": "q = (0, 1/13, 1/7)", "equivalent_wavevectors": 4, "frequency_cm-1": 31, "speed_km_per_s": 4.1, "lifetime_ps": 25, "percent_of_heat": 2.2}, {"branch": 1, "at": "q = (1/7, 1/13, 1/7)", "equivalent_wavevectors": 8, "frequency_cm-1": 19, "speed_km_per_s": 2.0, "lifetime_ps": 48, "percent_of_heat": 1.9}], "heat_capacity_weighted_anharmonic_linewidth_percent_of_frequency": 2.0, "cubic_forces_at_classical_thermal_displacements_percent_of_harmonic": 19, "four_phonon_percent_of_heat_carrying_phonons_scattering": 9, "tunnelling_percent_of_conductivity": 5}, "ground_state": {"method": "r²SCAN", "program": "dft", "energy_above_hull_meV_per_atom": 0, "magnetic_order": "none"}, "notes_on_the_results": {"notes": ["The conductivity would be 10% higher without four-phonon scattering, and unchanged in the relaxation-time approximation.", "Our own correction for the longest sound waves, which phono3py's mesh samples poorly, gives 13% of the conductivity.", "Tunnelling isn't calculated again for the mean values without four-phonon scattering, with one isotope of each element and in grains, but is held at 0.11 W/(m K).", "By the fitted force constants, the lowest optical mode at Γ is 51 cm⁻¹, moving the atoms mostly along c, with 93% of its kinetic energy on Ba; and the lowest mode of the waves that double the cell, at q = (1/2, 0, 0), is 37 cm⁻¹, moving the atoms mostly along c, with 77% of its kinetic energy on Ba and 14% on Ca. Under 40 cm⁻¹ the fit can be off by tens of cm⁻¹, and can hide a weak instability.", "A separate calculation of its harmonic spectrum, by frozen waves, found no imaginary mode at its own wavevectors.", "The remaining notes are on the crystal's structure and ground state.", "In r²SCAN, a gap as narrow as this crystal's is often half the real one, or less."]}, "run_times": {"this_property": ["Drawing of randomly displaced supercells: 2 s on 4 vCPUs (AMD EPYC).", "r²SCAN single point, 122 runs: from 14 s (36 atoms, 18 k-points) to 1.8 min (60 atoms, 18 k-points) on 16 vCPUs, summing to 66 min.", "r²SCAN DFPT permittivity and Born charges with their ground state (12 atoms, 90 k-points, further k-points of its own for the field's response): 43 s on 16 vCPUs (AMD EPYC).", "phono3py and FourPhonon, phonon Boltzmann transport with three-phonon scattering and randomly sampled four-phonon processes, after a fit of force constants to given forces (12 atoms, 637 three-phonon q-points): 3.5 min on 16 vCPUs (AMD EPYC).", "Together these used 19 vCPU-hours."]}}